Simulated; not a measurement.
{"formula": "Co2Ge3", "space_group": "C2/c", "property": "magnetic ground state among collinear orders", "method": {"name": "r²SCAN", "program": "dft", "known_error": "On metals of V to Ni other than oxides and halides in our tests, it told rightly whether a magnet has a net moment or is an antiferromagnet in 82 of 96, made strong magnets' net moments 14% too large on average, and gave moments to 13 of 22 that have no magnetic order. Its competing phases and elements may have used one too. Put on one zero, their energies agreed within 0.13 meV per atom in nine of ten, but about one magnetic run in fifty ended in another state."}, "notes": ["The moments are spins alone, and a site's is that within a sphere whose radius is about 0.4 of its atom's shortest bond.", "The polarisation is averaged over about 0.1 eV.", "r²SCAN puts the magnetic metals Cr, Fe and Co too low in energy beside many of their compounds, so one that has been made can seem unstable, most of all where that element is among its competing phases."], "caution": "Some of these results are doubtful; see the notes after them.", "values": {"magnetic_order": "ferromagnetic", "kind_of_order_is_decided_in_this_method": false, "net_moment_μB_per_formula_unit": 0.14, "magnetisation_T": 0.023, "site_moments_μB": {"Co": 0.09}, "spin_polarisation_at_fermi_level_percent": 40, "list_of_orders": [{"order": "parallel spins", "energy_meV_per_magnetic_atom": 0}, {"order": "no moments", "energy_meV_per_magnetic_atom": 1.1}]}, "structure": {"cell": {"a": 10.646, "b": 5.029, "c": 6.586, "beta": 123.82}, "sites": [["Co", "8f", 0.0666, 0.2391, 0.4964], ["Ge", "4e", 0, 0.6183, 0.25], ["Ge", "8f", 0.1856, 0.1031, 0.2807]], "relaxed_in": "r²SCAN", "starting_structure": "a calculated one from the Alexandria database"}, "ground_state": {"method": "r²SCAN", "program": "dft", "energy_above_hull_meV_per_atom": 99}, "notes_on_the_results": {"notes": ["By their coarse meshes of k-points, the list's energies can be several meV off.", "The magnetic order is undecided, since the lowest states are too close to rank with confidence. The values are for one of them. DFT often gives a metal weak moments that the real one lacks, so this one's may not be real.", "This is the lowest state found from seven collinear starts. The list's distances and energies, per Co, are from rougher runs with fewer k-points, on the structure relaxed from parallel spins. With the full k-points, and relaxed only where that promised a gain, the best other state lies 0.6 meV per Co higher."]}}